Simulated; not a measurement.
{"material": "amorphous Si₅₅B₂₃Al₂₂ oxynitride with 50% N", "nominal_atomic_percent": {"Al": 9.09, "B": 9.5, "N": 29.34, "O": 29.34, "Si": 22.73}, "how_its_cells_were_made": "The learned potential PET-MAD-S 1.6 cooled 6 melts of about 100 atoms (starting temperature 3900 to 4300 K) at 110 to 120 K/ps, with its pressure corrected to DFT's, to 45% of their starting temperature, and then to 300 K in a few ps. VASP, in r²SCAN+rVV10 without spin, then relaxed each glass's atoms and volume at 0 K. Springs kept the hot anions from pairing. So fast a quench leaves more disorder than a real glass has, and the composition may really crystallise or unmix.", "caution": "Some of these results are doubtful; see the notes after them.", "cell": "Number 4 of 6. One cell's values scatter about the glass's.", "atoms_in_the_cell": {"Al": 9, "B": 9, "N": 28, "O": 29, "Si": 22}, "structure": {"method": "A learned potential's quench, last relaxed in r²SCAN+rVV10 by our DFT code.", "cubic_cell_side_angstrom": 10.418, "positions_angstrom": {"Al": [[0.63, 1.54, 1.84], [2.23, 8.72, 2.11], [10.18, 10.21, 4.43], [3.44, 2.88, 3.08], [5.09, 5.35, 2.23], [9.32, 2.32, 4.39], [7.63, 0.8, 2.5], [7.04, 8.19, 6.95], [9.55, 9.49, 8.76]], "B": [[7.4, 6.69, 1.32], [8.33, 2.81, 1.22], [7.33, 9.32, 0.28], [5.29, 5.12, 6.82], [2.31, 0.08, 3.76], [0.68, 6.37, 2.47], [1.11, 3.68, 3.88], [6.19, 2.34, 8.74], [3.17, 1.62, 0.59]], "N": [[0.17, 5.29, 1.94], [6.47, 4.66, 6.32], [4.07, 5.48, 7.03], [7.68, 7.47, 5.36], [1.06, 10.42, 2.95], [4.98, 2.92, 4.41], [6.01, 5.48, 3.78], [6.01, 3.36, 9.8], [8.82, 7.88, 7.82], [1.94, 6.54, 5.57], [2.15, 7.9, 0.44], [10.23, 5.78, 9.41], [10.36, 8.59, 5.29], [3.97, 9.19, 9.19], [6.82, 10.03, 1.4], [1.01, 9.69, 8.91], [8.91, 0.62, 7.95], [8.53, 3.98, 0.47], [7.81, 3.23, 4.83], [8.52, 6.7, 0.42], [5.93, 0.88, 8.95], [2.95, 1.26, 9.66], [6.85, 2.36, 7.49], [1.2, 7.46, 3.04], [3.19, 1.19, 3.82], [4.64, 1.19, 0.84], [2.65, 9.17, 4.39], [2.13, 7.16, 8.26]], "O": [[0.47, 1.36, 0.12], [9.24, 3.25, 7.09], [2.31, 4.09, 3.52], [1.36, 4.75, 7.49], [8.71, 0.61, 3.86], [7.56, 5.46, 8.77], [5.34, 8.14, 4.29], [0.32, 2.7, 3.28], [2.43, 2.2, 1.55], [3.96, 9.33, 1.98], [5.86, 7.49, 7.91], [4.65, 3.65, 1.8], [3.84, 8.18, 6.49], [0.51, 4.08, 5.05], [2.32, 5.21, 10.1], [0.93, 1.84, 7.95], [10.23, 1.31, 5.61], [6.43, 8.36, 10.21], [7.25, 7.33, 2.51], [4.46, 6.66, 9.93], [6.87, 9.88, 6.77], [9.08, 1.81, 1.73], [4.74, 0.05, 5.58], [9.81, 6.0, 6.17], [6.44, 5.61, 0.96], [8.55, 9.47, 10.19], [5.8, 0.62, 3.31], [3.65, 6.18, 1.9], [6.98, 2.46, 1.68]], "Si": [[9.67, 5.37, 0.59], [4.42, 0.37, 9.49], [9.93, 1.74, 7.21], [0.85, 5.31, 6.06], [9.25, 7.5, 6.03], [7.13, 4.65, 10.1], [6.62, 7.09, 4.07], [8.76, 6.61, 9.07], [5.18, 7.94, 9.27], [1.29, 0.93, 9.25], [5.55, 2.66, 0.87], [7.71, 3.48, 6.54], [1.41, 5.69, 8.83], [3.08, 6.79, 6.85], [5.23, 10.27, 1.93], [4.21, 8.98, 5.15], [3.11, 6.48, 0.42], [6.25, 4.04, 4.66], [2.24, 8.56, 9.28], [7.21, 0.68, 7.72], [1.42, 7.9, 4.66], [4.73, 1.26, 4.5]]}}, "density": {"method": "The volume that VASP's r²SCAN+rVV10 gave after the learned potential's quench.", "known_error": "It was 4% from the measured density (root mean square) in 45 oxide glasses and dense films.", "g_per_cm3": 2.66}, "thermal_conductivity": {"method": "Calculated by the harmonic theory of Allen and Feldman, in r²SCAN+rVV10 without spin, by our plane-wave PAW DFT code. That relaxed the cell's atoms again at its volume, to 0.003 eV/Å, and found its force constants by perturbation theory, at 500 eV and Γ. They were interpolated to 4×4×4 wavevectors, with the long-ranged forces of the Born charges. A mode's diffusivity sums its couplings to the others by the heat flux, and we gave that sum's delta function a Gaussian's standard deviation of 1.8 meV, which is four spacings of the lower half of the modes. The modes have Bose–Einstein statistics, and the structure is frozen at every temperature. Anharmonicity, the long free paths of sound waves, any electrons' heat and a film's interfaces are left out.", "known_error": "It usually reads low, and it failed its check on films. For about 55 bulk oxide glasses at room temperature, it gave a median 0.8 of the measured value, and 0.65 to 1.1 for eight in ten. About a quarter of those were measured as diffusivities, which we multiplied by our own heat capacities. For 19 oxide and nitride films the median was 0.8 too, but that range was 0.5 to 1.6, and it predicted the changes between one laboratory's films no better than assuming none. In–Zn and In–Ga–Zn oxides read 0.45 to 0.75, and no oxide of Hf or Zr could be checked. Other temperatures are nearly unchecked, and the cold values can be much lower still, as Si₃N₄'s was at 100 K.", "at_300_k_w_per_m_k": 1.05, "along_x_y_and_z_at_300_k_w_per_m_k": [1.17, 0.938, 1.03], "by_temperature_w_per_m_k": {"100 K": 0.418, "150 K": 0.647, "200 K": 0.819, "250 K": 0.948, "300 K": 1.05, "400 K": 1.18, "500 K": 1.26, "600 K": 1.31}}, "dielectric_response": {"method": "Perturbation theory in r²SCAN+rVV10 by our DFT code, on a shifted 2×2×2 mesh, with the ions' part from the harmonic modes at Γ. One soft mode can dominate that part in a cell.", "known_error": "These weren't themselves checked against measurements. In 356 oxide cells both constants were a median 2% above those of a method in VASP, whose static constant erred by about 25% against measured oxides. That one was 1.6 to 1.8 times too high for five of nine films with much La or Zr, and only 0.4 to 0.6 of the four highest measured constants, those of Nb₂O₅, SrTa₂O₆, LaLuO₃ and a bismuth borate.", "electronic_dielectric_constant": 3.1, "static_dielectric_constant": 6.31, "mean_born_charges_e": {"Al": 2.83, "B": 2.0, "N": -2.16, "O": -1.83, "Si": 3.19}}, "notes_on_the_results": {"caution": ["In this cell, as last relaxed in r²SCAN+rVV10 by our DFT code, boron has only two neighbours within 2 Å at 2 of 9 sites. The learned potential's fast quench often leaves such atoms, which a real glass needn't have. In r²SCAN+rVV10, cells with them typically have a harmonic mode at 1,800 to 2,100 cm⁻¹, which cells without them lack."]}, "run_times": ["r²SCAN+rVV10 relaxation, perturbation theory with a field and Allen–Feldman sums in our DFT code (97 atoms): 291 s on 16 vCPUs (AMD EPYC)."]}